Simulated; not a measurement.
{"formula": "Ce2Rh3Ge5", "space_group": "Ibam", "property": "magnetic ground state among collinear orders", "method": {"name": "r²SCAN", "program": "dft", "known_error": "On compounds of Ce, Yb and the actinides in our tests, it told rightly whether a magnet has a net moment or is an antiferromagnet in 29 of 41, and gave moments to 30 of 43 that have no magnetic order. Its competing phases and elements may have used any of our builds. Put on one zero, their energies agreed within 0.13 meV per atom in nine of ten, but about one magnetic run in fifty ended in another state."}, "notes": ["The moments are spins alone, and a site's is that within a sphere whose radius is about 0.4 of its atom's shortest bond.", "A label such as Rh1 counts that element's sites, in the structure's order.", "The polarisation is averaged over about 0.1 eV.", "r²SCAN leaves the 4f electron of trivalent Ce at the Fermi level, which can make an insulator a metal. A partly filled 4f shell has several states in r²SCAN, and a calculation can end in one that is up to 0.1 eV per atom above the lowest.", "r²SCAN can give a metal moments that are too large, or that the real one lacks, and can choose the wrong order.", "The moment on Ce is the spin alone, without the orbital moment, which opposes the spin and is usually larger."], "caution": "Some of these results are doubtful; see the notes after them.", "values": {"magnetic_order": "ferrimagnetic", "kind_of_order_is_decided_in_this_method": false, "net_moment_μB_per_formula_unit": 0.23, "magnetisation_T": 0.015, "site_moments_μB": {"Ce": [0.86, -0.86], "Rh1": 0.18}, "spin_polarisation_at_fermi_level_percent": 6, "list_of_orders": [{"order": "the ground state's order (spins opposed in all of the Ce–Ce pairs at 4.15 Å, none at 4.40 Å and all at 5.66 Å)", "energy_meV_per_magnetic_atom": -6.8}, {"order": "spins opposed in half of the Ce–Ce pairs at 4.15 Å, half at 4.40 Å and all at 5.66 Å", "energy_meV_per_magnetic_atom": -4.9}, {"order": "spins opposed in half of the Ce–Ce pairs at 4.15 Å, half at 4.40 Å and half at 5.66 Å", "energy_meV_per_magnetic_atom": -3.7}, {"order": "spins opposed in all of the Ce–Ce pairs at 4.15 Å, all at 4.40 Å and all at 5.66 Å", "energy_meV_per_magnetic_atom": -3.6}, {"order": "parallel spins", "energy_meV_per_magnetic_atom": 0}]}, "structure": {"cell": {"a": 10.117, "b": 12.013, "c": 6.058}, "sites": [["Ce", "8j", 0.231, 0.3671, 0], ["Rh", "4a", 0, 0, 0.25], ["Rh", "8j", 0.1077, 0.6409, 0], ["Ge", "4b", 0.5, 0, 0.25], ["Ge", "8g", 0, 0.2235, 0.25], ["Ge", "8j", 0.158, 0.1002, 0]], "relaxed_in": "r²SCAN", "starting_structure": "a calculated one from the Materials Project"}, "measured": ["The measured magnetic order is antiferromagnetic, in a pattern that keeps the crystal's unit cell, at 1.6 K, by neutron diffraction, on a polycrystal (Tripathi et al., arXiv:2602.19221, 2026).", "The measured ordered moment of its Ce atoms is 0.31 μB, at 1.6 K, by neutron diffraction, on a polycrystal (Tripathi et al., arXiv:2602.19221, 2026). In Ce the orbital moment opposes the spin and is often the larger, so the measured moment can't be compared with a calculated spin, and any nearness of the two is chance.", "A real order can be non-collinear, or repeat over a longer distance than any of the few arrangements that are calculated.", "An ordered moment that is measured by neutrons includes the orbital part, and in an antiferromagnet is lowered by zero-point fluctuations of the spins, while a calculated one is the spin within a sphere."], "ground_state": {"method": "r²SCAN", "program": "dft", "energy_above_hull_meV_per_atom": 0}, "notes_on_the_results": {"notes": ["By their coarse meshes of k-points, the list's energies can be several meV off.", "The magnetic order is undecided, since the lowest states are too close to rank with confidence. One of them has a net moment of 1.2 μB per formula unit, and the values are for another. Spins are opposed in all of the Ce–Ce pairs at 4.15 Å and in none at 4.40 Å.", "This is the lowest state found from 20 collinear starts. The list's distances and energies, per Ce, are from rougher runs with fewer k-points, on the structure relaxed from parallel spins. With the full k-points, and relaxed only where that promised a gain, this state lies 7.1 meV per Ce below parallel spins. Relaxing this order promised next to no gain, so its structure is the one to which the parallel start relaxed. The list leaves out further states, from −3.5 up."]}}